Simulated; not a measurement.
{"formula": "Ba6RhAgAu", "space_group": "P-31c", "property": "orbital make-up of the electronic states", "method": {"name": "r²SCAN, with Löwdin's projections of the states", "program": "our DFT code", "known_error": "In our tests on 61 crystals, our DFT code and VASP agreed within 0.05 eV on a centre and 1 point on a share nine times in ten, but another choice of orbitals often changes a share by 10 to 60% of itself, and typically moves a centre by 0.1 eV, or by 0.3 for an early metal's d and 0.7 for a metal's p."}, "notes": ["Our DFT code projects the states on free atoms' orbitals, made orthogonal by Löwdin's method, and our own script averages over energy, so counts and shares are approximate.", "A shell's centre is the mean energy of the middle 80% of its filled states, over all its element's atoms, and its marks are the means around their 10% and 90% points. Its count includes its share of the bonds, so a formally empty shell has one too.", "Energies are from the Fermi level, and states are counted down to −12 eV, or −17 for Ba 5p. A shell may have gaps between its marks, so its centre is a mean and needn't be a level. Weight in a distant band can pull a mark far out, and the centre too.", "Densities of states are of both spins, and are converged to about 5%, except beside narrow peaks and in dips. Those at the Fermi level are averaged over about 0.1 eV, so beside a steep edge they take in its tail.", "The rest of the states lies in shells that aren't named, such as most elements' outer s, or in no orbital, as between the atoms. Most metals' empty p shells aren't projected on, so their neighbours' counts and shares take in part of that weight.", "The empty d shell of Ba is projected on for the shares, and not for the counts.", "The d shell of Ba is wide enough to take in part of the neighbours' states, so its weight at the Fermi level can be too high.", "These states are calculated without spin–orbit coupling, which would split Au 5d and Ba 5p."], "structure": {"cell": {"a": 8.016, "c": 15.219}, "sites": [["Ba", "12i", 0.0198, 0.3542, 0.1335], ["Rh", "2c", "1/3", "2/3", 0.25], ["Ag", "2b", 0, 0, 0], ["Au", "2d", "2/3", "1/3", 0.25]], "relaxed_in": "r²SCAN", "starting_structure": "a calculated one from the Alexandria database"}, "values": {"filled_shells": {"Ba 5p": {"electrons_per_atom": 6.0, "centre_eV": -14.35, "lower_mark_eV": -14.5, "upper_mark_eV": -14.2}, "Rh 4d": {"electrons_per_atom": 9.1, "centre_eV": -1.85, "lower_mark_eV": -2.0, "upper_mark_eV": -1.6}, "Ag 4d": {"electrons_per_atom": 9.9, "centre_eV": -4.97, "lower_mark_eV": -5.0, "upper_mark_eV": -4.9}, "Au 5d": {"electrons_per_atom": 9.8, "centre_eV": -4.84, "lower_mark_eV": -4.9, "upper_mark_eV": -4.8}}, "states_at_the_fermi_level_per_eV_per_atom": 0.62, "mean_states_per_eV_per_atom_in_ranges_from_the_fermi_level": {"−1.5 to 0 eV": 0.55, "−0.3 to 0 eV": 0.58, "0 to 0.3 eV": 0.57, "0 to 1.5 eV": 1.33}, "shares_at_the_fermi_level_percent": {"Ba 5d": 65, "Rh 4d": 2, "the rest": 32}, "states_at_the_fermi_level_per_eV_per_atom_of_its_element": {"Ba 5d": 0.6, "Rh 4d": 0.12, "Ag 4d": 0.011, "Au 5d": 0.016}}, "ground_state": {"method": "r²SCAN", "program": "our DFT code", "energy_above_hull_meV_per_atom": 17, "magnetic_order": "none"}, "notes_on_the_results": {"notes": ["Within 1.5 eV of the Fermi level the density of states, per eV and atom and averaged over about 0.1 eV, is highest (2.02) at +0.90 eV. Within 1.5 eV of the Fermi level it is lowest (0.028) at −1.20 eV."]}, "run_times": {"this_property": ["Our DFT code, r²SCAN single point with density of states, 2 runs (18 atoms, 75 k-points, 500-point k-mesh for the density of states): 59 to 74 s each on 16 vCPUs (AMD EPYC).", "Of these, the runs added for the analysis of the shells (methods run: r²SCAN) used 16 vCPU-minutes.", "Of these, the runs added for the analysis of the Fermi level (methods run: r²SCAN) used 20 vCPU-minutes.", "A calculation may also rest on runs that weren't added for it."]}}